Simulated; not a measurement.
{"formula": "Zr(PO4)F", "space_group": "C2/c", "property": "electronic permittivity and Born charges", "method": {"name": "HSE06 perturbation theory, with the ions held, on the structure from r²SCAN", "program": "dft", "known_error": "In our tests of HSE06 on 19 crystals without moments, the electronic permittivity was typically 2% from the measured one, and at worst 35% too low."}, "notes": ["The indices and the reflectance, at normal incidence, hold well below the gap and above the vibrations, and the polarisability is by Clausius and Mossotti's relation. A single permittivity is a mean over directions, and the single index and the reflectance follow from the mean electronic permittivity. The principal indices are listed lowest first, and the birefringence is their spread.", "Tensors have x along a and y in the plane of a and b, and a Born tensor is that of the atom at its site's listed position, with a row for each direction of the field. An element's sites are numbered in the structure's order.", "The structure's stability wasn't tested in HSE06.", "The remaining notes are on the crystal's structure and ground state.", "The gap in r²SCAN is typically 20 to 30% too narrow, by our tests."], "structure": {"cell": {"a": 7.717, "b": 7.373, "c": 7.715, "beta": 117.81}, "sites": [["Zr", "4c", 0.25, 0.25, 0], ["P", "4e", 0, 0.1303, 0.25], ["O", "8f", 0.0978, 0.2494, 0.1585], ["O", "8f", 0.1553, 0.0084, 0.408], ["F", "4e", 0, 0.6632, 0.25]], "relaxed_in": "r²SCAN", "starting_structure": "a guess, made by putting other elements into another crystal's structure, and relaxing or resizing it with learned potentials"}, "values": {"electronic_permittivity": 2.8, "refractive_index": 1.67, "principal_refractive_indices": [1.623, 1.667, 1.729], "birefringence": 0.106, "reflectance_below_the_gap": 0.063, "electronic_polarisability_Å3_per_formula_unit": 8.69, "electronic_permittivity_tensor": [[2.89, 0, -0.16], [0, 2.78, 0], [-0.16, 0, 2.74]], "born_charges_e": [{"site": "Zr", "mean": 5.3, "tensor": [[5.63, 0.67, -0.34], [1.41, 4.99, -0.05], [-0.3, 1.06, 5.29]]}, {"site": "P", "mean": 4.42, "tensor": [[4.65, 0, -0.45], [0, 4.4, 0], [-0.51, 0, 4.21]]}, {"site": "O1", "mean": -2.14, "tensor": [[-3.1, -0.64, 1.23], [-0.96, -1.52, 0.53], [1.25, 0.32, -1.8]]}, {"site": "O2", "mean": -2.05, "tensor": [[-1.43, 0.73, -0.4], [0.63, -2.81, 0.91], [-0.41, 1.21, -1.89]]}, {"site": "F", "mean": -1.35, "tensor": [[-1.21, 0, -0.88], [0, -0.72, 0], [-0.88, 0, -2.12]]}]}, "ground_state": {"method": "r²SCAN", "program": "dft", "energy_above_hull_meV_per_atom": 7, "magnetic_order": "none"}, "run_times": {"this_property": ["HSE06 single point (14 atoms, 16 k-points): 9 s on 16 vCPUs (Intel Xeon).", "HSE06 DFPT permittivity and Born charges with their ground state (14 atoms, 16 k-points, further k-points of its own for the field's response): 52 s on 16 vCPUs (Intel Xeon).", "Together these used 16 vCPU-minutes."]}}